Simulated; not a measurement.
{"formula": "SiBiP", "space_group": "P3m1", "property": "orbital make-up of the electronic states", "method": {"name": "r²SCAN+rVV10, with Löwdin's projections of the states", "program": "our DFT code", "known_error": "In our tests on 61 crystals, our DFT code and VASP agreed within 0.05 eV on a centre and 1 point on a share nine times in ten, but another choice of orbitals often changes a share by 10 to 60% of itself, and typically moves a centre by 0.1 eV, or by 0.3 for an early metal's d and 0.7 for a metal's p."}, "notes": ["Our DFT code projects the states on free atoms' orbitals, made orthogonal by Löwdin's method, and our own script averages over energy, so counts and shares are approximate.", "A shell's centre is the mean energy of the middle 80% of its filled states, over all its element's atoms, and its marks are the means around their 10% and 90% points. Its count includes its share of the bonds, so a formally empty shell has one too.", "Energies are from the Fermi level, and states are counted down to −17 eV. A shell may have gaps between its marks, so its centre is a mean and needn't be a level. Weight in a distant band can pull a mark far out, and the centre too.", "Densities of states are of both spins, and are converged to about 5%, except beside narrow peaks and in dips. Those at the Fermi level are averaged over about 0.1 eV, so beside a steep edge they take in its tail.", "The rest of the states lies in shells that aren't named, such as most elements' outer s, or in no orbital, as between the atoms.", "These states are calculated without spin–orbit coupling, which would split Bi 6p."], "structure": {"cell": {"a": 3.464, "c": 7.146}, "sites": [["Si", "1a", 0, 0, 0], ["Bi", "1a", 0, 0, 0.38], ["P", "1b", "1/3", "2/3", 0.855]], "relaxed_in": "r²SCAN+rVV10", "starting_structure": "a calculated one from the Alexandria database"}, "values": {"filled_shells": {"Si 3p": {"electrons_per_atom": 2.5, "centre_eV": null, "lower_mark_eV": null, "upper_mark_eV": -1.9}, "Bi 6s": {"electrons_per_atom": 1.9, "centre_eV": -10.83, "lower_mark_eV": -12.5, "upper_mark_eV": -5.7}, "Bi 6p": {"electrons_per_atom": 3.0, "centre_eV": -2.72, "lower_mark_eV": -6.7, "upper_mark_eV": -0.7}, "P 3p": {"electrons_per_atom": 3.6, "centre_eV": -3.82, "lower_mark_eV": -8.3, "upper_mark_eV": -1.5}}, "states_at_the_fermi_level_per_eV_per_atom": 0.15, "mean_states_per_eV_per_atom_in_ranges_from_the_fermi_level": {"−1.5 to 0 eV": 0.3, "−0.3 to 0 eV": 0.15, "0 to 0.3 eV": 0.15, "0 to 1.5 eV": 0.2}, "shares_at_the_fermi_level_percent": {"Bi 6p": 83, "P 3p": 5, "Bi 6s": 4, "Si 3p": 3, "the rest": 4}, "states_at_the_fermi_level_per_eV_per_atom_of_its_element": {"Si 3p": 0.012, "Bi 6s": 0.019, "Bi 6p": 0.37, "P 3p": 0.024}}, "ground_state": {"method": "r²SCAN+rVV10", "program": "our DFT code", "energy_above_hull_meV_per_atom": 46, "magnetic_order": "none"}, "notes_on_the_results": {"notes": ["Part of Si 3p lies far down, among the s bands, which pull its lower mark down to −12.0 eV, and can pull its centre too, which comes out at −5.19 eV, so neither is given as a value.", "Within 1.5 eV of the Fermi level the density of states, per eV and atom and averaged over about 0.1 eV, is highest (0.64) at the lower end of that range. Within 1.5 eV of the Fermi level it is lowest (0.15) at the Fermi level.", "The remaining notes are on the crystal's structure and ground state.", "The crystal's relaxation began in space group P1 with 3 atoms in the primitive cell, and ended within 0.03 Å of the higher symmetry of space group P3m1."]}, "run_times": {"this_property": ["Our DFT code, r²SCAN+rVV10 single point with density of states (3 atoms, 720 k-points, 4,356-point k-mesh for the density of states): 38 s on 16 vCPUs (AMD EPYC)."]}}